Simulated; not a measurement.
{"formula": "Na2LaAcTe4", "space_group": "P2/m", "property": "electric field gradients and quadrupole couplings", "method": {"name": "r²SCAN+rVV10", "program": "dft", "known_error": "In our tests on 74 crystals, 83 quadrupole couplings of various elements lay typically 10% from the measured ones, and within 25% four times in five, though small ones can be far off."}, "notes": ["The gradients are for atoms at rest. Vzz is the tensor's principal value of largest size. A coupling is the size of eQVzz/h, for the isotope's tabulated quadrupole moment Q (Stone, IAEA, INDC(NDS)-0833, 2021). A site's number counts its element's sites in the structure's order.", "Spin–orbit coupling is left out, which can move the gradients at and beside Te. In our tests it moved some heavy elements' by next to nothing, and Bi's in Bi₂Se₃ by over half.", "We haven't compared a gradient at Ac with measurement, so the known error doesn't cover it.", "The remaining notes are on the crystal's structure and ground state.", "The gap in r²SCAN+rVV10 is typically 20 to 30% too narrow, by our tests.", "With spin–orbit coupling a gap in r²SCAN+rVV10 is usually too narrow, so it needn't be nearer the real one than the gap without."], "caution": "Some of these results are doubtful; see the notes after them.", "values": {"sites": {"Na1": {"Vzz_1e21_V_per_m2": 0.031, "asymmetry": 0.83, "Vzz_axis": "at 48° to its shortest bond (to Te)", "isotope": "23Na", "quadrupole_coupling_size_MHz": 0.079, "highest_NQR_line_MHz": 0.044}, "Na2": {"Vzz_1e21_V_per_m2": 0.046, "asymmetry": 0.6, "Vzz_axis": "at 45° to its shortest bond (to Te)", "isotope": "23Na", "quadrupole_coupling_size_MHz": 0.117, "highest_NQR_line_MHz": 0.062}, "La": {"Vzz_1e21_V_per_m2": 1.37, "asymmetry": 0.21, "isotope": "139La", "quadrupole_coupling_size_MHz": 6.83, "highest_NQR_line_MHz": 1.46}, "Ac": {"Vzz_1e21_V_per_m2": 4.12, "asymmetry": 0.37}, "Te1": {"Vzz_1e21_V_per_m2": -2.0, "asymmetry": 0.63}, "Te2": {"Vzz_1e21_V_per_m2": 1.91, "asymmetry": 0.27}}}, "structure": {"cell": {"a": 7.894, "b": 4.683, "c": 8.115, "beta": 110.03}, "sites": [["Na", "1a", 0, 0, 0], ["Na", "1f", 0, 0.5, 0.5], ["La", "1e", 0.5, 0.5, 0], ["Ac", "1g", 0.5, 0, 0.5], ["Te", "2m", 0.2528, 0, 0.7573], ["Te", "2n", 0.2484, 0.5, 0.2429]], "relaxed_in": "r²SCAN+rVV10", "starting_structure": "a calculated one from the Alexandria database"}, "ground_state": {"method": "r²SCAN+rVV10", "program": "dft", "energy_above_hull_meV_per_atom": 3, "magnetic_order": "none"}, "notes_on_the_results": {"notes": ["Where the asymmetry is near 1, Vzz's sign and axis say little."]}, "run_times": {"this_property": ["r²SCAN+rVV10 single point with electric field gradients (8 atoms, 128 k-points): 35 s on 4 vCPUs (Intel Xeon)."]}}